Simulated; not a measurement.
{"formula": "Ra3Sc2AmO9", "space_group": "P-3m1", "property": "effective masses", "method": {"name": "r²SCAN without spin–orbit coupling or phonons, as the bare bands' conductivity masses, averaged over each edge's carriers at 300 K", "program": "The DFT code and BoltzTraP2 26.3.1", "known_error": "We have no test on magnets or on bands as narrow as its electrons', whose masses depend strongly on the functional, and whose real carriers often hop as small polarons."}, "notes": ["A carrier's mass is the harmonic mean over directions.", "The distance to the next band is the least at one k-point, among the states within 0.1 eV of the edge.", "The masses are averaged over magnetic domains.", "A density-of-states mass is that of one band with both spins which would hold as many carriers.", "The moments are held in their order, which a real crystal may have lost at 300 K. Another order, even of nearly the same energy, can halve or double a heavy mass.", "In reality an actinide's 5f bands are much changed by spin–orbit coupling and by correlation, which are left out, so the figures for any edge that is made of them are only a rough guide.", "The remaining notes are on the crystal's structure and ground state.", "Nearly all the compounds of Am and Ra from which the hull is built are copies of like elements' compounds, so a missing competing phase is likelier than usual.", "A partly filled 5f shell has several states in r²SCAN, and a calculation can end in one that is up to 0.1 eV per atom above the lowest, with another gap and another ranking of the magnetic orders. In our tests against measurement, r²SCAN bound trivalent americium too weakly, by about 0.8 eV for each Am atom, and tetravalent by 0.4. So it can make americium divalent where it really isn't.", "r²SCAN puts the filled 5f levels of americium too high and the empty ones too low, so the real gap may be much wider than r²SCAN's, as it was by 1.5 to 2 eV in our tests of three dioxides.", "The ground state's two gaps alone don't show whether spin–orbit coupling has inverted the bands.", "r²SCAN can choose the wrong magnetic order, or give one to a crystal that really has none."], "caution": "Some of these results are doubtful; see the notes after them.", "structure": {"cell": {"a": 5.993, "c": 7.382}, "sites": [["Ra", "1a", 0, 0, 0], ["Ra", "2d", "1/3", "2/3", 0.325], ["Sc", "2d", "1/3", "2/3", 0.8516], ["Am", "1b", 0, 0, 0.5], ["O", "3e", 0.5, 0, 0], ["O", "6i", 0.1634, 0.8366, 0.662]], "relaxed_in": "r²SCAN", "starting_structure": "a guess, made by putting other elements into another crystal's structure, with its cell estimated from like compounds, by learned potentials and a fit to DFT's volumes"}, "values": {"electron_mass_mₑ": 7.4, "electron_masses_by_direction_mₑ": {"in the ab plane": 7.9, "along c": 6.5}, "electron_density_of_states_mass_mₑ": 3.3, "effective_density_of_conduction_states_at_300_K_per_cm3": 1.5e+20, "conduction_bottom_at": "A", "distance_to_the_next_conduction_band_of_its_spin_eV": 0.93, "distance_to_the_conduction_bottom_of_the_other_spin_eV": 1.53, "hole_mass_mₑ": 2.9, "hole_masses_by_direction_mₑ": {"in the ab plane": 2.3, "along c": 6.7}, "hole_density_of_states_mass_mₑ": 1.8, "effective_density_of_valence_states_at_300_K_per_cm3": 6.2e+19, "valence_top_at": "Γ", "distance_to_the_next_valence_band_of_its_spin_eV": 0.09, "distance_to_the_valence_top_of_the_other_spin_eV": 0.31}, "ground_state": {"method": "r²SCAN", "program": "dft", "energy_above_hull_meV_per_atom": 0, "magnetic_order": "ferromagnetic", "kind_of_order_is_decided_in_this_method": false}, "notes_on_the_results": {"notes": ["The gap of these bands, 0.29 eV, is well under HSE06's, 1.64, so their edges may be other states than the real ones, or have other shapes.", "The remaining notes are on the crystal's structure and ground state.", "The ground state's moments on americium are the spins alone, without the orbital moments that spin–orbit coupling brings. The real moments on americium, and their order, may be quite different, or they may vanish.", "The magnetic order is undecided, since an order that lay near or below parallel spins in rougher runs has no final run on this structure.", "A distortion to a lower symmetry shifts atoms by up to 0.03 Å, which is averaged out in the structure that is given."]}, "run_times": {"this_property": ["r²SCAN single point with band energies, 5 runs (15 atoms, 160 k-points, spin-polarised): from 44 s (bands at 69 k-points) to 1.9 min (bands at 289 k-points) on 16 vCPUs, summing to 6.1 min.", "BoltzTraP2, band interpolation and Boltzmann transport (15 atoms, 9 bands, 330 irreducible k-points): 5 s on 4 vCPUs (AMD EPYC).", "Together these used 98 vCPU-minutes."]}}